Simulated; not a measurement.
{"formula": "AgIBr4", "space_group": "C2/c", "property": "Bader charges", "method": {"name": "r²SCAN+rVV10, with Bader's analysis of the density", "program": "our DFT code", "known_error": "In our tests on over 100 crystals, our DFT code's and VASP's mean charges of an element differed by 0.01 e in the median, and by about 0.3 e at most, in perchlorates, where our DFT code's match a calculation with all the electrons."}, "notes": ["A Bader charge is not an oxidation state: in a salt it's usually smaller, and in an alloy it also counts how the atoms share the space.", "Our own script averages the atoms' charges, and gives any maximum of the density on a bond between two like atoms of a non-metal or metalloid to those atoms.", "The values leave out spin–orbit coupling.", "The remaining notes are on the crystal's structure and ground state.", "r²SCAN+rVV10 puts Cu's and Ag's filled d levels too high, so such a compound's gap is typically 1 to 2 eV too narrow, and can close."], "values": {"mean_charges_e": {"Ag": 0.51, "I": 0.81, "Br": -0.33}, "mean_basin_volumes_Å3": {"Ag": 21.0, "I": 31.4, "Br": 35.0}}, "structure": {"cell": {"a": 7.306, "b": 14.763, "c": 7.266, "beta": 88.84}, "sites": [["Ag", "4e", 0, 0.253, 0.25], ["I", "4e", 0, 0.8749, 0.25], ["Br", "8f", 0.1929, 0.125, 0.0639], ["Br", "8f", 0.1827, 0.3757, 0.4501]], "relaxed_in": "r²SCAN+rVV10", "starting_structure": "a calculated one from the Alexandria database"}, "ground_state": {"method": "r²SCAN+rVV10", "program": "our DFT code", "energy_above_hull_meV_per_atom": 20, "magnetic_order": "none"}, "notes_on_the_results": {"notes": ["The remaining notes are on the crystal's structure and ground state.", "Another structure of this formula, one built by analogy with a form of AgAuCl₄, in space group C2/c too but with its atoms arranged differently, lies 14 meV per atom below the crystal."]}, "run_times": {"this_property": ["Our DFT code, r²SCAN+rVV10 single point with Bader charges (12 atoms, 96 k-points): 15 s on 16 vCPUs (AMD EPYC)."]}}